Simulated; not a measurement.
{"subject": "Diffusion of one Ta adatom at an A step (with a square microfacet) of Ni(111)", "series": ["Adatoms at an A step (with a square microfacet) of Ni(111), in which the adatom changes", "Ta adatoms at an A step (with a square microfacet) of metals' close-packed faces, in which the substrate's metal changes"], "substrate": "The cell has Ni₈₀ and one adatom, in 10.05 × 10.36 Å at 90°, and is 24.1 Å high. It was cut from the fcc crystal (a = 3.554 Å in RPBE), with close-packed rows along x, and its lowest 40 atoms are held. The slab is the vicinal (3 2 2) face, whose straight steps have no kinks and lie only four or five rows apart. In RPBE the slab's moments of over 0.3 μB are all parallel. The clean slab was relaxed in each semilocal method, also from one random shake, which found nothing lower by over 0.02 eV. No other reconstruction was tried, whatever the real face does.", "method": {"RPBE": "Plane-wave PAW in the DFT code, with a cutoff of 420 eV (the middle of a smooth one), 3 × 3 k-points centred on Γ, Gaussian smearing of 0.15 eV extrapolated to zero, and a dipole correction. Spin is collinear, with a free moment. Each site and saddle is converged to 0.03 eV/Å on DFT's own forces, and each saddle's DFT curvature along its path is negative or nearly zero, unless a doubt says otherwise. Forces had an SCF tolerance of 1e-6 eV an atom, which is looser than the default. Each energy had the default, and the program's search for lower electronic states. In a magnetic slab that search keeps the order of the slab's moments.", "r²SCAN+rVV10": "Converged in the same way at its own lattice constant (-2.5%), with a cutoff of 510 eV. Its points began at RPBE's, and it had no search of its own for other sites or paths.", "search": "The learned potential PET-OMat-S v1.0.0, corrected to this case's 42 RPBE points, proposed the structures. From 17 unlike places it found 6 sites and traced 4 paths between sites, and 2 exchanges with one surface atom, of which DFT followed the lowest if it came within about 0.6 eV of the hops. Every energy here is DFT's, but which sites a saddle joins, and the stability of each point in other directions, rest on that corrected potential.", "left_out": "The energies have no zero-point or thermal part, and no spin–orbit coupling. The cell is neutral, and the surface has no defects but those named."}, "known_errors": ["Against 5 measured barriers along steps, r²SCAN+rVV10's median error is 35% (0.27 eV), and against 10 measured Ehrlich–Schwoebel barriers it is 0.15 eV (120% of their mean size), with 0.68 eV the worst. PBEsol's are 39% and 136%, and RPBE's 30% and 98%. Always guessing the median measured value would err by 18% and 0.05 eV (44%), so both miss our marks. It was noticed afterwards that one measured descent probably counts from a trap at the step's brink. Counted so, r²SCAN+rVV10's median error falls to 0.10 eV (85%), which still misses. Real steps have kinks, at which descent can be easier. On flat faces, mostly of metals, r²SCAN+rVV10's barriers have a median error of 26% against 87 measurements, which misses our mark of 20%.", "Against 26 measured adsorption energies of metal atoms, nearly all on metals, r²SCAN+rVV10's median error is 26% (0.53 eV; always guessing the measured median gives 15%), and it binds too strongly in 21. That misses our mark of 10%.", "A harder search from other starts, begun on another potential, was made for 7 random cases of this sort (1 slower one had not ended, and may do worse). It changed none of 27 barriers by over 0.03 eV, and 1 more had a value in only one of the searches. Rearranged structures are only met by chance, and it met one over 0.1 eV below the usual search's lowest in none of those cases.", "In 4 random cases at steps, one more layer with a finer k-mesh and more vacuum changed barriers by a mean of 0.02 eV (4% of their mean size) and at most 0.05 eV, and adsorption energies by a mean of 0.01 eV (1% or less of their mean size) and at most 0.01 eV. It changed one case's Ehrlich–Schwoebel barriers by more, from +0.09 to -0.06 eV by a hop, and from -0.07 to -0.16 by exchange. Wider terraces weren't tried. "], "meanings": "An adsorption energy is from the clean slab and the free atom, and is negative where the atom binds. The terrace's hop runs along the step, between the first and second rows behind the edge's own. A barrier for descending counts from the lowest site at the brink, or from the terrace's if the brink has none. An Ehrlich–Schwoebel barrier is the descent's saddle less that of the terrace's hop. In an exchange the adatom takes the place of an atom of the edge, and pushes it out to the step's foot. Exchange on the terrace and along the foot isn't covered, though on some (100) faces it is the terrace's easier move.", "energies_eV": {"barrier for hopping on the terrace": {"RPBE": 0.089}, "barrier for hopping along the step's foot": {"RPBE": 0.432, "r²SCAN+rVV10": 0.37}, "barrier for descending by a hop": {"RPBE": 1.375, "r²SCAN+rVV10": 1.214}, "Ehrlich–Schwoebel barrier, by a hop": {"RPBE": 1.327}, "barrier for descending by exchange": {"RPBE": 0.009, "r²SCAN+rVV10": 0.018}, "Ehrlich–Schwoebel barrier, by exchange": {"RPBE": -0.04}, "energy at the step's foot, from the terrace": {"RPBE": -1.318}, "adsorption energy at the step's foot": {"RPBE": -7.168, "r²SCAN+rVV10": -7.733}, "adsorption energy in the rearranged structure": {"RPBE": -7.559}}, "rates_per_second": {"about": "At 25, 100, 250 and 400 °C, for crossing one copy of that saddle from the site that its barrier counts from, by transition-state theory with no tunnelling or recrossing. Every method takes RPBE's prefactors, which treat the adatom alone, on a held slab, as a quantum harmonic oscillator. The prefactors haven't been checked against measurements, and an error of 0.1 eV in a barrier changes a rate 49-fold at 25 °C and 5.6-fold at 400 °C.", "hopping on the terrace": {"prefactor": "2.4e12, 2.4e12, 2.4e12, 2.4e12 (from vibrations of 2.6, 2.7 and 5.2 THz at the site, and 2.9 and 5.2 THz across the saddle)", "RPBE": "7.6e10, 1.5e11, 3.4e11, 5.2e11", "r²SCAN+rVV10": "5.5e11, 7.5e11, 1.0e12, 1.3e12"}, "hopping along the step's foot": {"prefactor": "2.5e12, 2.5e12, 2.5e12, 2.5e12 (from vibrations of 2.6, 3.0 and 4.4 THz at the site, and 2.9 and 4.8 THz across the saddle)", "RPBE": "1.3e5, 3.7e6, 1.7e8, 1.5e9", "r²SCAN+rVV10": "1.4e6, 2.5e7, 6.8e8, 4.2e9"}, "descending by a hop": {"prefactor": "2.3e12, 2.3e12, 2.3e12, 2.3e12 (from vibrations of 2.0, 3.4 and 4.8 THz at the site, and 3.4 and 4.3 THz across the saddle)", "RPBE": "1.3e-11, 6.2e-7, 1.3e-1, 1.2e2", "r²SCAN+rVV10": "7.0e-9, 9.2e-5, 4.6e0, 1.9e3"}, "descending by exchange": {"prefactor": "2.4e12, 2.4e12, 2.4e12, 2.4e12 (assumed to be that for hopping on the terrace, so these rates may be tenfold off or more)", "RPBE": "1.7e12, 1.8e12, 2.0e12, 2.1e12", "r²SCAN+rVV10": "1.2e12, 1.4e12, 1.6e12, 1.8e12"}}, "sites_and_saddles_in_RPBE": {"terrace site": {"nearest_neighbours_A": "1 Ni at 2.25, 1 Ni at 2.26, 1 Ni at 2.27", "distance_beyond_the_edge's_row_A": -2.84, "height_over_the_edge's_row_A": 1.72, "most_displaced_atom_of_the_slab": "Ni, by 0.12 Å", "adatom's_Bader_charge_e": 0.82, "adatom's_Hirshfeld_moment_muB_along_the_top_layer's": -0.18, "change_in_the_work_function_eV": -0.79, "atoms_around_the_adatom_A": "Ta 0.00 0.00 0.00; Ni 0.03 1.17 -1.92; Ni -1.32 -1.10 -1.46; Ni 1.37 -1.08 -1.44; Ni -2.47 1.07 -1.84; Ni 0.03 -3.08 -1.09; Ni 2.54 1.07 -1.85; Ni 0.03 -0.77 -3.63; Ni -1.24 3.22 -2.32; Ni -3.76 -1.06 -1.47; Ni 1.31 3.22 -2.32; Ni -2.50 -3.18 -1.11"}, "saddle on the terrace": {"energy_over_the_terrace_site_eV": 0.089, "nearest_neighbours_A": "1 Ni at 2.23, 1 Ni at 2.25, 1 Ni at 2.31", "distance_beyond_the_edge's_row_A": -3.46, "height_over_the_edge's_row_A": 1.75, "most_displaced_atom_of_the_slab": "Ni, by 0.13 Å", "adatom's_Bader_charge_e": 0.82, "adatom's_Hirshfeld_moment_muB_along_the_top_layer's": -0.24, "change_in_the_work_function_eV": -0.77, "adatom's_rough_share_of_the_motion_along_the_path": 0.65, "atoms_around_the_adatom_A": "Ta 0.00 0.00 0.00; Ni 1.15 0.53 -1.84; Ni -0.24 -1.77 -1.35; Ni -1.48 0.47 -1.71; Ni 2.27 -1.62 -1.30; Ni -0.20 2.59 -2.19; Ni -2.74 -1.67 -1.35; Ni 1.05 -1.38 -3.53; Ni -0.20 0.76 -3.95; Ni 1.05 -3.77 -1.02; Ni 3.59 0.47 -1.81; Ni -1.45 -1.38 -3.53; Ni 2.35 2.61 -2.24"}, "site at the brink": {"energy_over_the_terrace_site_eV": 0.04, "nearest_neighbours_A": "1 Ni at 2.24, 1 Ni at 2.25, 1 Ni at 2.44, 1 Ni at 2.46", "distance_beyond_the_edge's_row_A": -0.89, "height_over_the_edge's_row_A": 1.56, "most_displaced_atom_of_the_slab": "Ni, by 0.52 Å", "adatom's_Bader_charge_e": 0.81, "adatom's_Hirshfeld_moment_muB_along_the_top_layer's": -0.24, "change_in_the_work_function_eV": -0.71, "atoms_around_the_adatom_A": "Ta 0.00 0.00 0.00; Ni -0.76 1.07 -1.82; Ni 0.81 -1.63 -1.32; Ni -1.79 -1.11 -1.22; Ni 1.72 0.82 -1.57; Ni -0.66 -0.98 -3.40; Ni 3.18 -1.19 -1.31; Ni -3.22 0.92 -1.70; Ni 0.57 3.04 -2.13; Ni 1.83 -0.98 -3.43; Ni 0.57 1.17 -3.86"}, "saddle of the descent by a hop": {"energy_over_the_terrace_site_eV": 1.415, "nearest_neighbours_A": "2 Ni at 2.19", "distance_beyond_the_edge's_row_A": 0.86, "height_over_the_edge's_row_A": 1.47, "most_displaced_atom_of_the_slab": "Ni, by 0.14 Å", "adatom's_Bader_charge_e": 0.68, "adatom's_Hirshfeld_moment_muB_along_the_top_layer's": -1.0, "change_in_the_work_function_eV": -0.72, "adatom's_rough_share_of_the_motion_along_the_path": 0.9, "atoms_around_the_adatom_A": "Ta 0.00 0.00 0.00; Ni -1.40 0.53 -1.61; Ni 1.40 0.53 -1.61; Ni 0.00 2.59 -1.90; Ni -1.26 -1.38 -3.15; Ni 1.26 -1.38 -3.15; Ni 0.00 0.74 -3.68; Ni 3.80 0.57 -1.61; Ni -3.80 0.56 -1.61; Ni -2.54 2.65 -1.98; Ni 2.54 2.65 -1.98"}, "saddle of the descent by exchange": {"energy_over_the_terrace_site_eV": 0.049, "nearest_neighbours_A": "1 Ni at 2.24, 1 Ni at 2.26, 1 Ni at 2.40, 1 Ni at 2.47", "distance_beyond_the_edge's_row_A": -0.81, "height_over_the_edge's_row_A": 1.45, "most_displaced_atom_of_the_slab": "Ni, by 0.77 Å", "adatom's_Bader_charge_e": 0.84, "adatom's_Hirshfeld_moment_muB_along_the_top_layer's": -0.23, "change_in_the_work_function_eV": -0.66, "adatom's_rough_share_of_the_motion_along_the_path": 0.36, "atoms_around_the_adatom_A": "Ta 0.00 0.00 0.00; Ni -0.69 -1.78 -1.19; Ni 0.94 1.17 -1.70; Ni -1.57 0.98 -1.53; Ni 1.94 -1.02 -1.13; Ni -2.96 -1.05 -1.19; Ni 0.84 -0.88 -3.29; Ni -0.37 3.15 -2.04; Ni -1.63 -0.88 -3.31; Ni 3.39 1.02 -1.61; Ni -0.38 1.27 -3.77"}, "site at the step's foot": {"energy_over_the_terrace_site_eV": -1.318, "nearest_neighbours_A": "2 Ni at 2.35, 3 Ni at 2.44", "distance_beyond_the_edge's_row_A": 2.16, "height_over_the_edge's_row_A": -0.06, "most_displaced_atom_of_the_slab": "Ni, by 0.09 Å", "adatom's_Bader_charge_e": 0.94, "adatom's_Hirshfeld_moment_muB_along_the_top_layer's": -0.27, "change_in_the_work_function_eV": -0.38, "atoms_around_the_adatom_A": "Ta 0.00 0.00 0.00; Ni 1.31 0.19 -1.94; Ni -1.31 0.19 -1.94; Ni 0.00 -1.93 -1.48; Ni 1.26 2.06 -0.32; Ni -1.27 2.06 -0.31; Ni 0.00 2.33 -2.43; Ni 2.52 -1.94 -1.54; Ni -2.52 -1.94 -1.54; Ni 0.00 0.51 -4.14"}, "saddle along the step's foot": {"energy_over_the_terrace_site_eV": -0.886, "nearest_neighbours_A": "1 Ni at 2.24, 2 Ni at 2.41, 1 Ni at 2.43", "distance_beyond_the_edge's_row_A": 2.58, "height_over_the_edge's_row_A": -0.21, "most_displaced_atom_of_the_slab": "Ni, by 0.27 Å", "adatom's_Bader_charge_e": 0.93, "adatom's_Hirshfeld_moment_muB_along_the_top_layer's": -0.26, "change_in_the_work_function_eV": -0.38, "adatom's_rough_share_of_the_motion_along_the_path": 0.78, "atoms_around_the_adatom_A": "Ta 0.00 0.00 0.00; Ni 0.00 0.71 -2.13; Ni 1.27 -1.48 -1.41; Ni -1.28 -1.48 -1.41; Ni 0.00 2.41 -0.29; Ni 2.49 0.63 -1.79; Ni -2.49 0.63 -1.79; Ni 2.49 2.54 -0.27; Ni -2.49 2.54 -0.27; Ni 0.00 -3.62 -1.06; Ni 0.00 -1.18 -3.68; Ni 1.28 2.81 -2.38; Ni -1.28 2.81 -2.38"}, "rearranged structure": {"energy_over_the_terrace_site_eV": -1.708, "nearest_neighbours_A": "2 Ni at 2.47, 2 Ni at 2.50, 1 Ni at 2.54, 2 Ni at 2.56, 1 Ni at 2.59", "distance_beyond_the_edge's_row_A": 0.15, "height_over_the_edge's_row_A": 0.06, "most_displaced_atom_of_the_slab": "Ni, by 2.60 Å, with its neighbours 1 Ni at 2.39, 1 Ni at 2.44, 1 Ta at 2.47, 1 Ni at 2.49, 1 Ni at 2.50 Å", "adatom's_Bader_charge_e": 1.09, "adatom's_Hirshfeld_moment_muB_along_the_top_layer's": -0.31, "change_in_the_work_function_eV": -0.15, "atoms_around_the_adatom_A": "Ta 0.00 0.00 0.00; Ni 1.33 -2.05 0.37; Ni 0.00 -1.83 -1.67; Ni 1.26 0.34 -2.13; Ni -1.25 0.34 -2.14; Ni -2.53 0.15 -0.05; Ni 2.56 0.09 -0.03; Ni 1.26 2.19 -0.43; Ni -1.25 2.23 -0.43; Ni -2.50 -1.78 -1.61; Ni 2.56 -1.79 -1.66; Ni 0.01 2.49 -2.57"}}, "clean_surface": {"work_function_eV": {"RPBE": 4.68, "r²SCAN+rVV10": 4.78}, "largest_Hirshfeld_moment_of_an_atom_muB": {"RPBE": 0.77, "r²SCAN+rVV10": 0.92}}, "free_atom": {"moment_muB": {"RPBE": 3.0, "r²SCAN+rVV10": 3.0}}, "run_times": ["r²SCAN+rVV10 relaxation of a bulk metal in the DFT code (1 atoms): 9 s on 8 vCPUs (AMD EPYC).", "r²SCAN+rVV10 relaxation of a clean slab (80 atoms): 1,512 s on 16 vCPUs (Intel Xeon 6975P-C).", "RPBE relaxation of a bulk metal in the DFT code (1 atoms): 8 s on 8 vCPUs (AMD EPYC).", "RPBE relaxation of a clean slab, 2 runs (80 atoms): 69 to 337 s each on 16 vCPUs (AMD EPYC).", "search for sites and paths on the learned potential PET-OMat-S v1.0.0 (81 atoms): 183 s on 8 vCPUs (Intel Xeon).", "RPBE single points that steer the search in the DFT code, 8 runs (81 atoms): 199 to 611 s each on 16 vCPUs (AMD EPYC, AMD EPYC 9755, Intel Xeon).", "search for sites and paths on the learned potential PET-OMat-S v1.0.0, corrected to the DFT points so far, 9 runs (81 atoms): 199 to 550 s each on 8 vCPUs (AMD EPYC, Intel Xeon).", "RPBE points that settle a minimum, and its search for lower states, in the DFT code, 5 runs (81 atoms): 285 to 944 s each on 16 vCPUs (AMD EPYC, Intel Xeon).", "RPBE points that settle a saddle, and its search for lower states, in the DFT code, 6 runs (81 atoms): 389 to 1,949 s each on 16 vCPUs (AMD EPYC, Intel Xeon).", "RPBE single point of a clean slab, with the search for lower states, in the DFT code (80 atoms): 314 s on 16 vCPUs (AMD EPYC).", "RPBE states of a free atom in the DFT code (1 atoms): 17 s on 8 vCPUs (AMD EPYC).", "RPBE single points for the adatom's vibrations in the DFT code, 6 runs (81 atoms): 432 to 977 s each on 16 vCPUs (AMD EPYC, AMD EPYC 9755, Intel Xeon 6975P-C).", "r²SCAN+rVV10 single point of a clean slab, with the search for lower states, in the DFT code (80 atoms): 855 s on 16 vCPUs (Intel Xeon).", "r²SCAN+rVV10 states of a free atom in the DFT code (1 atoms): 64 s on 8 vCPUs (AMD EPYC).", "r²SCAN+rVV10 points that settle a minimum, and its search for lower states, in the DFT code, 3 runs (81 atoms): 963 to 2,122 s each on 16 vCPUs (AMD EPYC, Intel Xeon).", "r²SCAN+rVV10 points that settle a saddle, and its search for lower states, in the DFT code, 5 runs (81 atoms): 1,211 to 4,647 s each on 16 vCPUs (AMD EPYC, Intel Xeon)."]}